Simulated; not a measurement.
{"step": "SiH2CH3* → CH3* + SiH2*", "face": "ScSi(010)", "about": "Part of a network of reactions for the thermal atomic layer deposition of ScSi on itself. The slab was cut from the crystal at rev-vdW-DF2's lattice (a = 3.975, b = 9.870, c = 3.658 Å), and is 7.6 Å thick, with its lowest 50% of atoms held and Sc and Si outermost. In rev-vdW-DF2 it had the lowest surface energy of 26 endings of 9 low-index faces that aren't polar, each in its smallest cell, at chemical potentials midway between those of the film's equilibria with its two neighbouring solids. In rev-vdW-DF2's tests of this slab with Cl, CO and an adatom, a finer k-mesh than the energies' moved an energy of adsorption by up to 0.01 eV (0.6%), a wider cell (where the site was the same) by 0.007 eV (0.3%), and more held layers by 0.02 eV (1.1%), where the percentages are of those energies' mean size. Its low work function can bring the program's warning of density in the vacuum, but 7.5 Å more vacuum moved the energies of HN(CH₃)₂, CH₃ and Br by at most 0.001 eV (0.1% of their binding).", "method": "Plane-wave PAW DFT in our DFT code. rev-vdW-DF2 made the structures and vibrations, from starts that learned potentials proposed, and r²SCAN+rVV10, optB88-vdW and RPBE are single points on those structures. optB88-vdW is close kin to rev-vdW-DF2, so their agreement shows little, and RPBE has no dispersion, so it binds large fragments too weakly. A star marks what is adsorbed. Each fragment is alone in its cell on a clean face, where a film that grows is crowded and rough. Energies are electronic, with no zero-point energy unless they say so. The slab is Sc32Si32, with its lowest 32 atoms held, in a cell of 1.16 nm² by 25 Å, with a dipole correction. Its k-mesh is 2×2 shifted for structures and 3×3 for energies, which are extrapolated from a Gaussian smearing of 0.2 eV. Each energy had a search for lower electronic states. rev-vdW-DF2's also tested for a magnet, and the other methods have spin only where it found one. Wavenumbers are with the slab held still, so by the reduced mass the stretch of a bond to one of its atoms is too low, by up to about half where that atom is much the lighter. Reactants and products are each at their lowest found, and apart, from runs that aren't among those timed here. Atoms count as bonded within 1.22 times the sum of their covalent radii plus 0.1 Å, and hollows of different stacking aren't told apart.", "search": "The learned potential PET-MAD began 18 scans and 40 guesses with the bonds half made, and refined the lowest, which it also tried at 24 other places. Another learned potential climbed from 32 copies of the lowest tops. DFT tried 2 of the lowest paths, and a lower one may exist. Moves between sites and conformers are taken to be faster than the step. One calculator jumped between all these structures, which is the likely cause of any warning on its trajectory's energy.", "known_errors": ["Against 15 barriers of small molecules on Ru, Rh, Ir and NiAl, derived from measurements (three are those of functionals that match molecular beams, one of them RPBE), the mean absolute error was 0.41 eV (46% of the mean size) in rev-vdW-DF2, 0.50 (55%) in r²SCAN+rVV10, 0.35 (39%) in optB88-vdW and 0.16 (18%) in RPBE. On average rev-vdW-DF2 put the 7 from the gas 0.56 eV (77%) too low, the 5 splittings on the surface 0.29 eV (31%) too low and the 3 recombinations 0.28 eV (22%) too high. In rev-vdW-DF2, 29 differences between them of over 0.2 eV (0.87 on average) were 58% off, and 86% had the right sign. So rev-vdW-DF2 missed our pass mark (0.2 eV and 25%, with differences under 50% off and 85% right in sign). RPBE met it. Trends between faces are barely tested. No measured case had a halogen, a precursor or a large ligand, or was on Mo or a silicide.", "A random 162 steps were searched again on PET-MAD alone, about three times as hard and from another seed. In rev-vdW-DF2 its top was over 0.1 eV lower (about 14% of a typical barrier) in 24, and that much higher in 11. Only 10 of the lower ones were converged saddles that lead to the products, and those were at most 0.5 eV lower.", "As a test of the program alone, VASP made r²SCAN+rVV10 single points on the same structures for 1099 steps of smaller fragments without spin. Its barriers differed from our DFT code's by a mean 0.004 eV (0.6% of their mean size), and by at most 0.03."], "outcome": "The top is a saddle that was converged on DFT's forces, with a negative curvature along its mode. DFT relaxations from its two sides gave the structures before and after it. Those could stop at 0.05 eV/Å, so either may be a shelf and no true minimum.", "top_above_the_reactants_eV": {"rev-vdW-DF2": 0.67, "r²SCAN+rVV10": 0.69, "optB88-vdW": 0.76, "RPBE": 0.98, "range": "0.31 eV, 40% of their mean size (0.09 eV without RPBE)"}, "reaction_energy_eV": {"rev-vdW-DF2": 0.03, "r²SCAN+rVV10": 0.02, "optB88-vdW": 0.09, "RPBE": 0.26, "range": "0.24 eV, of values near zero (0.07 eV without RPBE)", "signs": "too near zero to tell"}, "rates": {"about": "By transition-state theory, at kT/h over the highest in free energy of the top and the two sides, with no tunnelling, diffusion or count of equivalent paths. Where two fragments meet, a constant is per site, and is to be multiplied by both coverages. The adsorbate's atoms vibrate harmonically on a rigid slab, with imaginary modes and those under 50 cm⁻¹ raised to that, which understates the entropy of what is loosely bound.", "°C": [200, 300, 400], "forward": {"rev-vdW-DF2_zero_point_change_to_the_top_eV": -0.09, "rev-vdW-DF2_prefactor_over_the_top_at_300_°C_per_s": "4.4e+11", "log10_rate_constant_per_s": {"rev-vdW-DF2": [5.4, 6.5, 7.3], "r²SCAN+rVV10": [5.2, 6.3, 7.1], "optB88-vdW": [4.5, 5.7, 6.6], "RPBE": [2.2, 3.8, 5.0], "range": [3.2, 2.7, 2.3], "range_without_RPBE": [0.9, 0.8, 0.7]}}, "backward": {"rev-vdW-DF2_zero_point_change_to_the_top_eV": 0.07, "rev-vdW-DF2_prefactor_over_the_top_at_300_°C_per_s": "1.8e+12", "log10_rate_constant_per_s": {"rev-vdW-DF2": [4.6, 5.9, 6.8], "r²SCAN+rVV10": [4.4, 5.7, 6.7], "optB88-vdW": [4.3, 5.7, 6.6], "RPBE": [3.9, 5.3, 6.3], "range": [0.7, 0.6, 0.5], "range_without_RPBE": [0.3, 0.2, 0.2]}}}, "in_rev-vdW-DF2": {"apart": {"SiH2CH3*": "Si to 2 Sc; H to 1 Sc", "CH3*": "C to 2 Sc", "SiH2*": "Si to 4 Sc and 1 Si; H to 2 Sc (×2)"}, "along_the_path": {"before": {"eV_against_the_top_on_the_structures_mesh": -0.42, "parting_C1–Si5_Å": 1.89, "bonded": "Si to 2 Sc and 1 Si; H to 1 Sc (×2)"}, "top": {"eV_against_the_top_on_the_structures_mesh": 0.0, "parting_C1–Si5_Å": 1.99, "bonded": "C to 1 Sc; Si to 3 Sc and 1 Si; H to 1 Sc (×2)"}, "after": {"eV_against_the_top_on_the_structures_mesh": -0.59, "parting_C1–Si5_Å": 4.3, "bonded": "C to 2 Sc; Si to 2 Sc and 1 Si; H to 1 Sc"}}, "at_the_top": {"bonds_to_the_slab_Å": {"C1–Sc(s)": [2.68], "Si5–Si(s)": [2.34], "Si5–Sc(s)": [2.76, 2.95, 3.23], "H6–Sc(s)": [2.08], "H7–Sc(s)": [2.01]}, "own_bonds_Å": {"C1–H2": 1.12, "C1–H3": 1.11, "C1–H4": 1.1, "C1–Si5": 1.99, "Si5–H6": 1.62, "Si5–H7": 1.73}, "bader_charge_e": -0.98, "bader_charges_e": {"C1": -0.68, "H2": -0.04, "H3": -0.03, "H4": 0.04, "Si5": 1.04, "H6": -0.69, "H7": -0.62}, "work_function_eV": {"clean": 2.93, "with_it": 3.21}, "d_band_centre_of_the_bonded_atoms_when_clean_eV": 1.38, "largest_move_of_a_slab_atom_Å": 0.26, "wavenumbers_cm-1": "113i 116 153 184 244 256 406 527 594 670 723 927 1032 1152 1167 1406 1425 1463 2764 2871 2989", "structure_Å": "C1 0.00 0.00 2.47; H2 0.72 -0.85 2.35; H3 0.44 0.97 2.15; H4 -0.12 0.09 3.56; Si5 -1.76 -0.38 1.63; H6 -1.49 -1.95 1.94; H7 -3.41 -0.84 1.90; Sc(s) 1.19 -0.15 0.08; Si(s) -1.43 -0.19 -0.67; Sc(s) -1.27 -2.83 0.06; Sc(s) -1.71 2.43 0.05; Sc(s) -4.06 -0.13 0.14"}}, "run_times": ["a search for a fragment's poses with the learned potential PET-MAD (71 atoms): 213 s on 16 vCPUs (Intel Xeon).", "a search for a step's saddles with the learned potential PET-MAD (71 atoms): 3,005 s on 16 vCPUs (Intel Xeon).", "rev-vdW-DF2 search for a saddle and its ends in our DFT code, with the learned potential PET-MAD choosing the steps, 2 runs (71 atoms): 567 to 1,147 s each on 16 vCPUs (AMD EPYC, Intel Xeon).", "rev-vdW-DF2 relaxation of a slab in our DFT code (64 atoms): 66 s on 16 vCPUs (Intel Xeon).", "rev-vdW-DF2 single point on a slab in our DFT code, with a search for lower electronic states, 3 runs (64 to 71 atoms): 26 to 253 s each on 16 vCPUs (AMD EPYC, Intel Xeon).", "r²SCAN+rVV10 single point on a slab in our DFT code, with a search for lower electronic states, 2 runs (64 to 71 atoms): 99 to 120 s each on 16 vCPUs (AMD EPYC).", "optB88-vdW single point on a slab in our DFT code, with a search for lower electronic states, 2 runs (64 to 71 atoms): 34 to 42 s each on 16 vCPUs (AMD EPYC).", "RPBE single point on a slab in our DFT code, with a search for lower electronic states, 2 runs (64 to 71 atoms): 40 to 48 s each on 16 vCPUs (Intel Xeon).", "searches for saddles and their ends with a learned potential, and not DFT (71 atoms): 35 s on one shared H100.", "rev-vdW-DF2 force constants of an adsorbate by finite differences in our DFT code, 2 runs (71 atoms): 204 to 279 s each on 16 vCPUs (AMD EPYC)."]}